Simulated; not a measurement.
{"formula": "Ag2PdF6", "space_group": "P4_2/mnm", "property": "band gap", "method": {"name": "HSE06, without phonons or spin–orbit coupling, but for the values that name the coupling", "program": "our DFT code", "known_error": "We have no test on such crystals, and in our tests on nine compounds of Pd, Pt or Ir without moments, none an oxide, fluoride or chloride, HSE06 missed the measured gap by 0.3 eV on average, either way."}, "notes": ["HSE06's band edges were sought on its k-mesh, at points where the ground state's bands lie at or near their edges, and where its own levels pointed to a narrower gap. So a place that symmetry doesn't fix is usually taken from those bands, and is only rough.", "Coordinates of k are in the reciprocal axes of the conventional cell."], "values": {"band_gap_eV": 1.96, "gap_type": "indirect", "valence_top_at": "near k = (0.37, 0, 0.05)", "conduction_bottom_at": "A", "least_direct_gap_eV": 2.08, "least_direct_gap_at": "M", "band_gap_with_spin_orbit_eV": 1.93}, "structure": {"cell": {"a": 5.101, "c": 10.359}, "sites": [["Ag", "4e", 0, 0, 0.3374], ["Pd", "2a", 0, 0, 0], ["F", "4f", 0.2701, 0.2701, 0], ["F", "8j", 0.3173, 0.3173, 0.3606]], "relaxed_in": "r²SCAN", "starting_structure": "a calculated one from the Open Quantum Materials Database"}, "ground_state": {"method": "r²SCAN", "program": "our DFT code", "energy_above_hull_meV_per_atom": 0, "band_gap_eV": 1.01, "magnetic_order": "none"}, "notes_on_the_results": {"notes": ["The gap with spin–orbit coupling is HSE06's, less the 0.03 eV that the coupling takes from the gap in r²SCAN on this structure.", "The remaining notes are on the crystal's structure and ground state.", "An estimate puts this formula's other structure higher. It rests on a stored DFT result in ABINIT's r²SCAN, shifted by a fit to the scale of our DFT code's r²SCAN. Only the shift depends on a structure that a learned potential relaxed."]}, "run_times": {"this_property": ["Our DFT code, HSE06 single point with band energies (18 atoms, 64 k-points, bands at 2 k-points): 41 s on 16 vCPUs (AMD EPYC).", "Our DFT code, r²SCAN+SOC single point with band energies (18 atoms, 75 k-points, with a search for the band edges over many further k-points): 18 s on 16 vCPUs (AMD EPYC).", "Together these used 16 vCPU-minutes.", "Of these, the runs added for a study of the band edges with spin–orbit coupling (methods run: r²SCAN+SOC) used 4.8 vCPU-minutes.", "A calculation may also rest on runs that weren't added for it."]}}